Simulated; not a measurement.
{"formula": "CaCu3Mn4O12", "space_group": "Im-3", "property": "effective masses", "method": {"name": "r²SCAN+U without spin–orbit coupling or phonons, as the bare bands' conductivity masses, averaged over each edge's carriers at 300 K", "program": "The DFT code and BoltzTraP2 26.3.1", "known_error": "Our tests don't cover masses that fail their checks, or that are from a gap under 0.1 eV."}, "notes": ["These masses can depend strongly on the U, and with the same U two codes differed by a quarter in one of our tests. Real carriers in such a crystal may hop as small polarons, which are left out.", "The remaining notes are on the crystal's structure and ground state.", "r²SCAN binds monovalent Cu in oxides too weakly against divalent Cu and the metal, by about 0.1 eV for each Cu atom in our test against measurement. So it makes Cu₂O unstable against CuO and Cu, though the real one is stable.", "r²SCAN+U can choose the wrong magnetic order, or give one to a crystal that really has none."], "caution": "Some of these results are doubtful; see the notes after them.", "values": {"electron_mass_mₑ": null, "hole_mass_mₑ": null}, "structure": {"cell": {"a": 7.2}, "sites": [["Ca", "2a", 0, 0, 0], ["Cu", "6b", 0, 0.5, 0.5], ["Mn", "8c", 0.25, 0.25, 0.25], ["O", "24g", 0, 0.1813, 0.302]], "relaxed_in": "r²SCAN+U (U = 1.7 eV on Mn)", "starting_structure": "a calculated one from the Materials Project"}, "ground_state": {"method": "r²SCAN+U", "program": "dft", "energy_above_hull_meV_per_atom": 1, "magnetic_order": "ferrimagnetic"}, "notes_on_the_results": {"notes": ["Carrier masses, by BoltzTraP2 on the DFT code's bands in r²SCAN+U without spin–orbit coupling, whose gap is 0.08 eV. They are averaged over the carriers in all of a band edge's valleys at 300 K, with one relaxation time. The figures in these notes are only a guide, and aren't given as values.", "Electrons, whose edge lies at Γ: 1.01 mₑ in all directions. Their density-of-states mass, that of one band with both spins which would hold as many carriers as all their valleys do, is 1.25 mₑ. Two bands of one spin meet at the edge, to within 5 meV. The other spin's edge lies about 1.37 eV higher.", "Holes, whose edge lies at H: 1.36 mₑ in all directions. Their density-of-states mass, that of one band with both spins which would hold as many carriers as all their valleys do, is 1.59 mₑ. Three bands of one spin meet at the edge, to within 5 meV. The other spin's edge lies about 0.55 eV lower.", "With a gap under 0.1 eV the masses are unsure, since a slight error in the levels could close it, or change a light mass greatly.", "The remaining notes are on the crystal's structure and ground state.", "The crystal's relaxation began in space group C2/m with 20 atoms in the primitive cell, and ended within 0.03 Å of the higher symmetry of space group Im-3.", "The crystal has moments on Cu, which has no U, and in our tests on such compounds so narrow a gap in r²SCAN+U was typically a seventh of HSE06's."]}, "run_times": {"this_property": ["r²SCAN+U single point with band energies, 6 runs (20 atoms, 8×8×8 k-mesh, spin-polarised): from 15 s (bands at 23 k-points) to 42 s (bands at 320 k-points) on 16 vCPUs (AMD EPYC), summing to 2.9 min.", "BoltzTraP2, band interpolation and Boltzmann transport (20 atoms, 8 bands, 396 irreducible k-points): 16 s on 4 vCPUs (AMD EPYC).", "Together these used 48 vCPU-minutes."]}}